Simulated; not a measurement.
{"formula": "NiPd3O6", "space_group": "Cmmm", "property": "phonon spectrum", "method": {"name": "harmonic phonons by finite displacements in r²SCAN+U", "program": "Our DFT code for the forces and phonopy 4.13 for the interpolation, with our own scripts for the force constants and sums", "known_error": "In our tests of r²SCAN, 11 of 136 crystals with a measured structure had an imaginary mode, and in 7 crystals whose lowest mode was at 20i to 73i cm⁻¹, VASP's lay within 9 cm⁻¹ of it."}, "notes": ["The force constants are from frozen waves at 8 distinct wavevectors, on a superlattice that is at least 12 Å across.", "The zone's boundary is listed only where a wave doubles the cell.", "The dispersion's lines are in the reciprocal axes of the conventional cell, and run from Γ up to the wave that doubles the primitive cell. A point with * is interpolated, which is least sure for the lowest branches, and can make a real mode imaginary. Without the LO–TO splitting, its longitudinal modes may be too low at ζ = 0, and any interpolated point is less sure.", "A negative frequency is an imaginary one.", "Wavevectors q are in the reciprocal axes of the conventional cell. After ≡ comes the shortest equivalent one.", "The remaining notes are on the crystal's structure and ground state.", "In our tests on oxides of divalent Mn or Ni, the gap in r²SCAN with a U was mostly too narrow, by up to 1.8 eV.", "r²SCAN+U can choose the wrong magnetic order, or give one to a crystal that really has none."], "caution": "Some of these results are doubtful; see the notes after them.", "values": {"has_imaginary_modes": true, "most_imaginary_frequency_cm-1": -87, "most_imaginary_at": "q = (1, 0, 0) ≡ (0, 1, 0)", "highest_frequency_cm-1": 759, "optical_frequencies_at_gamma_cm-1": [136, 144, 154, 167, 178, 199, 230, 236, 263, 303, 323, 361, 415, 415, 460, 513, 514, 514, 527, 550, 578, 605, 618, 675, 708, 727, 743], "frequencies_at_zone_boundary_cm-1": {"q = (1, 0, 0) ≡ (0, 1, 0)": [-87, 54, 133, 134, 138, 152, 155, 181, 190, 199, 223, 255, 330, 363, 385, 415, 426, 438, 450, 545, 547, 548, 553, 565, 566, 577, 682, 709, 720, 753], "q = (1/2, 1/2, 0)": [73, 96, 101, 105, 134, 158, 163, 171, 184, 195, 215, 290, 302, 360, 376, 391, 427, 438, 481, 519, 529, 555, 562, 564, 589, 612, 687, 693, 734, 743], "q = (1, 0, 1/2)": [125, 139, 158, 181, 199, 199, 213, 228, 242, 249, 289, 320, 323, 338, 367, 406, 461, 488, 500, 517, 524, 527, 533, 577, 580, 589, 621, 676, 715, 748], "q = (1/2, 1/2, 1/2)": [138, 140, 162, 167, 187, 200, 208, 225, 248, 250, 286, 321, 323, 364, 400, 420, 438, 447, 466, 509, 510, 541, 544, 567, 576, 598, 645, 652, 736, 740], "q = (0, 0, 1/2)": [140, 154, 158, 173, 183, 191, 204, 222, 237, 263, 289, 308, 318, 387, 420, 422, 435, 440, 451, 504, 505, 514, 537, 568, 582, 586, 640, 674, 709, 759]}, "dispersion_cm-1": {"(ζ, 0, 0)": {"ζ = 0": [0, 0, 0, 136, 144, 154, 167, 178, 199, 230, 236, 263, 303, 323, 361, 415, 415, 460, 513, 513, 514, 527, 550, 578, 605, 618, 675, 708, 727, 743], "ζ = 1/2*": [49, 77, 107, 137, 142, 146, 147, 173, 186, 196, 249, 273, 284, 359, 392, 404, 406, 452, 469, 519, 531, 540, 563, 587, 589, 602, 679, 709, 722, 748], "ζ = 1": [-87, 54, 133, 134, 138, 152, 155, 181, 190, 199, 223, 255, 330, 363, 385, 415, 426, 438, 450, 545, 547, 548, 553, 565, 566, 577, 682, 709, 720, 753]}, "(0, ζ, 0)": {"ζ = 0": [0, 0, 0, 136, 144, 154, 167, 178, 199, 230, 236, 263, 303, 323, 361, 415, 415, 460, 513, 513, 514, 527, 550, 578, 605, 618, 675, 708, 727, 743], "ζ = 1/2*": [-13, 28, 112, 114, 144, 147, 156, 162, 174, 224, 234, 288, 333, 339, 343, 404, 434, 440, 490, 526, 532, 534, 550, 576, 591, 599, 688, 691, 735, 743], "ζ = 1": [-87, 54, 133, 134, 138, 152, 155, 181, 190, 199, 223, 255, 330, 363, 385, 415, 426, 438, 450, 545, 547, 548, 553, 565, 566, 577, 682, 709, 720, 753]}, "(0, 0, ζ)": {"ζ = 0": [0, 0, 0, 136, 144, 154, 167, 178, 199, 230, 236, 263, 303, 323, 361, 415, 415, 460, 513, 513, 514, 527, 550, 578, 605, 618, 675, 708, 727, 743], "ζ = 1/12*": [-10, 25, 60, 136, 150, 164, 167, 185, 199, 227, 247, 259, 300, 326, 365, 414, 420, 460, 503, 509, 524, 532, 550, 576, 606, 621, 677, 702, 729, 737], "ζ = 1/4*": [70, 82, 138, 139, 171, 189, 201, 218, 226, 235, 240, 282, 313, 330, 388, 415, 433, 473, 478, 479, 533, 535, 549, 571, 603, 625, 668, 691, 703, 742], "ζ = 1/2": [140, 154, 158, 173, 183, 191, 204, 222, 237, 263, 289, 308, 318, 387, 420, 422, 435, 440, 451, 504, 505, 514, 537, 568, 582, 586, 640, 674, 709, 759]}}, "density_of_states": {"bin_width_cm-1": 40, "percent_of_modes": [0, 2, 3, 10, 10, 7, 5, 5, 3, 5, 7, 6, 5, 8, 8, 3, 3, 5, 5], "percent_imaginary": 0.2}, "mean_frequency_cm-1": null, "zero_point_energy_meV_per_atom": null, "vibrational_entropy_J_per_K_mol_atoms": null, "isochoric_heat_capacity_J_per_K_mol_atoms": null}, "structure": {"cell": {"a": 7.149, "b": 9.861, "c": 3.096}, "sites": [["Ni", "2a", 0, 0, 0], ["Pd", "2b", 0.5, 0, 0], ["Pd", "4f", 0.25, 0.25, 0.5], ["O", "4j", 0, 0.1474, 0.5], ["O", "8p", 0.2079, 0.3735, 0]], "relaxed_in": "r²SCAN+U (U = 2.4 eV on Ni)", "starting_structure": "a calculated one from the Alexandria database"}, "ground_state": {"method": "r²SCAN+U", "program": "our DFT code", "energy_above_hull_meV_per_atom": 0, "magnetic_order": "antiferromagnetic"}, "notes_on_the_results": {"notes": ["With so small a gap the electrons are smeared by 0.15 eV, as a metal's are, which can put some of them across it.", "The band gap in r²SCAN+U is too small for Born charges, so the LO–TO splitting is left out near Γ, and the top of each band of modes may be too low. So may the highest frequency, and any gap between the bands may be too wide or not be real.", "There are imaginary modes at 1 of the 8 wavevectors that were calculated. The lowest calculated mode is 87i cm⁻¹ at the zone-boundary point q = (1, 0, 0) ≡ (0, 1, 0). It has 61% of its kinetic energy on Pd and 39% on O. O moves furthest. So the crystal would distort at 0 K, unless zero-point motion prevents it. Heat can make such a structure stable, which harmonic phonons can't show.", "The sums over the modes don't count as values, since they need every mode to be real. With every imaginary mode, which is 0.2% of all, taken as a real one of the same size, the sums over the zone give a mean frequency of 391 cm⁻¹, a zero-point energy of 72.7 meV per atom, and at 298 K an entropy of 17.2 and a heat capacity of 18.2 J/(K·mol of atoms).", "The forces are those of its calculated antiferromagnetic order at 0 K."]}, "run_times": {"this_property": ["Our DFT code, r²SCAN+U single point, 66 runs (spin-polarised): from 32 s (20 atoms, 360 k-points) to 6.4 min (40 atoms, 180 k-points) on 16 vCPUs, summing to 4.1 h.", "phonopy, phonon spectrum and thermal properties from given force constants (10 atoms): 3 s on 4 vCPUs (AMD EPYC).", "phonopy, phonon density of states from given force constants (10 atoms): 2 s on 4 vCPUs (AMD EPYC).", "phonopy, phonon dispersion from given force constants (10 atoms): 2 s on 4 vCPUs (AMD EPYC).", "Together these used 65 vCPU-hours."]}}